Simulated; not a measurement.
{"material": "amorphous SiO₂/largely crystalline HfO₂ with an oxide layer of 75% In and 25% Ta", "family": "dipole layers between amorphous silica and largely crystalline hafnia", "design": {"dopant": "Ta", "codopant": "In", "share": 75}, "added_cations_1e14_per_cm2": {"In": 5.44, "Ta": 1.81}, "method": "Learned potentials made this structure. NEP89 quenched the two films, and PET-MAD relaxed them, and then, with every mass set to 25 u, melted the middle of the stack at 5000 K, held it at 3200 K for 4.5 ps, cooled it to 1400 K in 9 ps and then to 100 K, and relaxed it. r²SCAN at 500 eV (PAW, Γ point, dipole correction) then relaxed it for up to 12 steps, towards 0.12 eV/Å. Atoms tagged 0 stayed where the potentials put them, and those tagged 2 moved as one body. The undoped stacks' and crystalline oxides' values were calculated beforehand in the DFT code, with the same PAW files. A threshold shift is the vacuum step of a blank, which is the same stack with a layer of HfO₂, less this stack's.", "check_against_measurements": "This method missed its check: for six elements, differences between mean shifts were 0.32 V off, where 0.25 was allowed and predicting no change gives 0.44. That supports a large change's direction, and not its size. The other quantities are unchecked. No measured shift was compared for In.", "limits": "There is no silicon channel, gate metal or fixed charge, and the layer was put at the interface by hand. The potentials have no explicit long-range electrostatics. PET-MAD's energies favour large dipoles more than r²SCAN's do, so it probably exaggerates differences between layers. The slab's free faces can set its gap. The melt's height is fixed by an assumed volume for each oxide, which the added thickness mostly repeats.", "note": "This is one small glass. Its step scatters from glass to glass by 0.6 to 1.2 V, depending on the layer, so only the mean of many is a prediction. A state's shares are as the DFT code divides it among the atoms, and another division would give other shares.", "zero_of_the_shifts": "The blank only adds HfO₂ to HfO₂, which should shift nothing, yet its vacuum step lies 0.26 ± 0.05 V from that of the stack with no layer, for an unknown cause. So the zero of these shifts is unsure by about that much, and those from the blank were mostly more negative than the measured ones. This layer's mean shift is negative from the blank and positive from the stack with no layer, so the calculation doesn't show which way it moves a threshold.", "threshold_shift_of_all_cells_V": {"mean": -0.159, "standard_error": 0.066, "cells": 127, "mean_from_the_stack_with_no_layer": 0.106}, "r2SCAN": {"vacuum_step_hafnia_less_silica_eV": -1.444, "slab_gap_eV": 2.823, "highest_filled_state_shares": {"O": 0.95, "Si": 0.0, "Hf": 0.03, "Ta": 0.0, "In": 0.01}, "lowest_empty_state_shares": {"O": 0.5, "Si": 0.01, "Hf": 0.03, "Ta": 0.04, "In": 0.42}, "threshold_shift_V": -0.258, "largest_force_left_eV_per_angstrom": 0.512, "dopants": {"In": {"effective_coordination_number": 4.48, "oxygen_bond_angstrom": 2.139, "share_of_its_oxygens_on_Si": 0.19, "share_of_its_oxygens_on_Hf": 0.62}, "Ta": {"effective_coordination_number": 5.54, "oxygen_bond_angstrom": 1.978, "share_of_its_oxygens_on_Si": 0.17, "share_of_its_oxygens_on_Hf": 0.67}}, "Si_O_Si_bridges": 45, "oxygens_on_one_Si": 6, "O_O_bonds": 0}, "structure_from_the_learned_potentials": {"cell_angstrom": [10.5, 10.5, 29.0], "elements": "O O O O O Si Si Si Si O Si Si O O O O O O O O Si Si O O Si Si O O O O Si O O Si Si O O Si O O Si Si Si Si O Si O O O O O O Si Si O O O Si O O O O O Si O O O O O Si O O Hf O Hf Hf Hf Hf O O O O O O O O O O O Hf O O O O O O O O O O O O O O Hf Hf Hf O O O O O Hf Hf Hf O O O O O Hf Hf Hf Hf Hf Hf O Hf O Hf Hf O O O O O Hf Hf O O Hf O O O O O O Ta O O O In In O O Ta In O In O In O O In O O", "tags": "0110100111100100111001010110001111000011111110111000011100000000001110012211112111212112212221211212122112122121212112121221222211221111212221121111111111111111111111", "positions_angstrom": [[1.5, 6.109, 8.565], [2.779, 1.381, 12.151], [2.303, 1.859, 9.809], [9.453, 1.032, 5.238], [10.17, 7.366, 12.9], [4.208, 8.184, 6.243], [9.647, 2.476, 6.033], [8.684, 7.044, 13.593], [0.078, 8.443, 11.723], [3.675, 9.344, 10.458], [7.822, 5.021, 9.395], [3.072, 6.487, 8.431], [7.533, 4.379, 7.934], [9.294, 9.414, 11.552], [8.498, 3.562, 5.619], [2.8, 2.696, 7.557], [4.503, 3.098, 10.635], [0.04, 1.296, 11.904], [5.35, 7.771, 11.592], [9.347, 2.106, 7.596], [7.524, 4.675, 6.348], [9.219, 0.509, 11.321], [7.769, 8.031, 7.676], [2.3, 3.975, 11.708], [6.704, 9.218, 7.706], [0.026, 6.676, 8.946], [7.665, 6.938, 12.345], [3.265, 4.152, 5.473], [8.193, 6.123, 5.963], [9.105, 8.671, 5.436], [2.971, 2.657, 11.088], [5.918, 0.466, 13.8], [9.139, 0.721, 9.736], [6.38, 1.109, 12.422], [9.963, 10.041, 5.749], [0.976, 9.902, 5.23], [5.645, 8.907, 6.521], [2.952, 1.328, 8.422], [5.657, 0.489, 11.098], [7.975, 1.046, 12.148], [6.411, 6.579, 11.424], [3.806, 7.827, 11.063], [1.392, 0.641, 12.568], [5.861, 3.715, 11.308], [9.396, 5.547, 9.393], [2.338, 2.895, 6.0], [1.238, 9.535, 12.25], [3.673, 6.704, 9.903], [6.946, 6.308, 9.903], [3.351, 7.867, 7.596], [0.69, 3.065, 5.868], [9.98, 10.101, 7.371], [4.397, 5.188, 6.111], [4.936, 10.224, 9.872], [5.939, 9.188, 9.139], [5.596, 5.22, 11.892], [5.934, 4.643, 5.908], [2.359, 10.478, 5.845], [3.961, 5.355, 7.679], [3.424, 9.337, 5.423], [2.252, 0.192, 7.477], [2.692, 1.472, 5.25], [4.458, 0.77, 8.685], [8.807, 7.499, 6.57], [10.143, 7.243, 7.433], [4.354, 6.725, 5.496], [0.268, 7.69, 10.255], [7.232, 3.832, 10.389], [6.12, 2.722, 12.55], [9.003, 0.622, 8.153], [7.481, 0.161, 7.723], [2.791, 7.396, 12.236], [4.023, 4.908, 23.341], [5.173, 3.157, 23.766], [8.289, 8.457, 19.698], [5.721, 3.175, 18.361], [8.053, 4.665, 16.12], [0.343, 10.109, 18.315], [10.423, 3.166, 23.77], [1.301, 8.262, 18.15], [4.166, 6.59, 19.856], [4.195, 10.041, 19.707], [2.731, 3.164, 23.717], [6.113, 7.17, 16.252], [5.494, 4.908, 21.952], [9.87, 1.434, 18.207], [8.725, 6.75, 16.785], [5.493, 8.41, 21.95], [10.42, 10.165, 23.765], [5.806, 10.296, 18.423], [7.978, 10.164, 23.716], [8.02, 8.413, 21.758], [5.494, 1.411, 21.947], [6.877, 3.282, 20.084], [2.729, 10.161, 23.713], [9.481, 10.102, 19.95], [1.68, 6.583, 20.127], [2.773, 1.416, 21.758], [1.2, 2.741, 16.426], [2.771, 8.415, 21.753], [9.437, 3.254, 19.91], [5.17, 10.16, 23.763], [5.168, 6.658, 23.765], [3.46, 10.0, 15.639], [5.573, 6.616, 18.414], [1.359, 10.166, 22.24], [3.178, 1.315, 19.635], [8.022, 4.912, 21.76], [10.419, 6.662, 23.766], [4.154, 3.168, 19.768], [7.977, 6.666, 23.716], [4.614, 1.425, 17.989], [6.612, 3.16, 22.24], [8.445, 1.429, 19.716], [1.362, 3.166, 22.242], [6.86, 6.586, 20.12], [9.371, 6.709, 19.604], [8.023, 1.416, 21.759], [7.05, 1.467, 18.302], [7.98, 3.164, 23.717], [2.961, 4.928, 19.605], [4.021, 8.409, 23.338], [9.272, 8.413, 23.344], [8.272, 4.933, 19.664], [6.608, 6.66, 22.241], [9.275, 4.912, 23.344], [2.727, 6.665, 23.709], [4.027, 1.41, 23.341], [1.658, 10.117, 20.059], [0.375, 3.152, 18.308], [6.61, 10.161, 22.24], [0.243, 8.415, 21.954], [6.939, 4.992, 18.081], [1.637, 3.126, 19.932], [9.492, 4.558, 17.731], [9.026, 9.09, 17.692], [9.275, 1.415, 23.345], [2.839, 8.288, 19.574], [0.245, 1.419, 21.954], [2.772, 4.91, 21.756], [1.357, 6.664, 22.237], [6.743, 8.353, 18.367], [2.039, 1.005, 18.0], [0.243, 4.914, 21.952], [4.132, 8.119, 17.872], [8.266, 8.309, 14.584], [0.69, 10.298, 16.294], [2.184, 0.851, 15.998], [4.326, 4.87, 17.848], [8.563, 5.67, 14.419], [8.92, 3.138, 15.306], [5.585, 1.48, 15.511], [2.918, 4.372, 16.12], [6.944, 10.188, 20.127], [6.432, 10.013, 16.438], [7.689, 8.372, 16.398], [0.119, 6.548, 17.941], [1.534, 4.561, 14.458], [0.233, 3.013, 14.547], [1.262, 1.148, 14.15], [2.643, 5.548, 13.042], [3.615, 2.342, 15.616], [1.658, 5.0, 17.912], [4.115, 8.002, 15.776], [3.48, 6.196, 15.009], [6.36, 3.287, 16.309]]}, "structure_after_r2SCAN": {"cell_angstrom": [10.5, 10.5, 29.0], "elements": "O O O O O Si Si Si Si O Si Si O O O O O O O O Si Si O O Si Si O O O O Si O O Si Si O O Si O O Si Si Si Si O Si O O O O O O Si Si O O O Si O O O O O Si O O O O O Si O O Hf O Hf Hf Hf Hf O O O O O O O O O O O Hf O O O O O O O O O O O O O O Hf Hf Hf O O O O O Hf Hf Hf O O O O O Hf Hf Hf Hf Hf Hf O Hf O Hf Hf O O O O O Hf Hf O O Hf O O O O O O Ta O O O In In O O Ta In O In O In O O In O O", "tags": "0110100111100100111001010110001111000011111110111000011100000000001110012211112111212112212221211212122112122121212112121221222211221111212221121111111111111111111111", "positions_angstrom": [[1.5, 6.109, 8.565], [3.006, 1.1, 11.984], [2.302, 1.876, 9.799], [9.453, 1.032, 5.238], [10.349, 7.027, 12.626], [4.208, 8.184, 6.243], [9.647, 2.476, 6.033], [8.945, 6.562, 13.372], [0.126, 8.278, 11.613], [3.787, 9.299, 10.542], [7.853, 4.954, 9.395], [3.072, 6.487, 8.431], [7.533, 4.379, 7.934], [9.387, 9.326, 11.66], [8.498, 3.562, 5.619], [2.8, 2.696, 7.557], [4.558, 3.029, 10.614], [0.286, 1.084, 11.844], [5.484, 7.678, 11.58], [9.347, 2.106, 7.596], [7.524, 4.675, 6.348], [9.383, 0.409, 11.311], [7.769, 8.031, 7.676], [2.405, 3.699, 11.966], [6.704, 9.218, 7.706], [0.013, 6.628, 8.897], [7.789, 6.662, 12.249], [3.265, 4.152, 5.473], [8.193, 6.123, 5.963], [9.105, 8.671, 5.436], [3.071, 2.51, 11.103], [6.222, 0.122, 13.584], [9.26, 0.593, 9.722], [6.577, 1.001, 12.322], [9.963, 10.041, 5.749], [0.976, 9.902, 5.23], [5.645, 8.907, 6.521], [2.952, 1.328, 8.422], [5.848, 0.483, 10.96], [8.169, 1.096, 12.055], [6.467, 6.438, 11.396], [3.921, 7.76, 11.102], [1.634, 0.317, 12.385], [5.926, 3.594, 11.307], [9.419, 5.48, 9.376], [2.338, 2.895, 6.0], [1.408, 9.251, 12.014], [3.688, 6.694, 9.901], [6.924, 6.21, 9.852], [3.351, 7.867, 7.596], [0.69, 3.065, 5.868], [9.98, 10.101, 7.371], [4.397, 5.188, 6.111], [4.978, 10.203, 9.856], [5.923, 9.134, 9.109], [5.613, 5.099, 11.89], [5.934, 4.643, 5.908], [2.359, 10.478, 5.845], [3.961, 5.355, 7.679], [3.424, 9.337, 5.423], [2.252, 0.192, 7.477], [2.692, 1.472, 5.25], [4.458, 0.77, 8.685], [8.807, 7.499, 6.57], [10.143, 7.243, 7.433], [4.354, 6.725, 5.496], [0.215, 7.705, 10.099], [7.294, 3.759, 10.399], [6.177, 2.582, 12.536], [9.003, 0.622, 8.153], [7.481, 0.161, 7.723], [3.017, 7.233, 12.326], [4.631, 4.034, 23.113], [5.781, 2.283, 23.538], [8.916, 7.621, 19.51], [6.335, 2.3, 18.107], [8.491, 4.035, 15.838], [0.926, 9.298, 18.1], [11.031, 2.293, 23.542], [1.886, 7.424, 17.945], [4.734, 5.783, 19.623], [4.749, 9.27, 19.553], [3.339, 2.291, 23.489], [6.834, 6.15, 16.157], [6.101, 4.035, 21.724], [10.357, 0.566, 17.977], [9.44, 5.929, 16.489], [6.1, 7.536, 21.722], [11.027, 9.292, 23.537], [6.272, 9.36, 18.228], [8.586, 9.29, 23.488], [8.628, 7.54, 21.53], [6.102, 0.538, 21.719], [7.503, 2.364, 19.83], [3.336, 9.288, 23.485], [10.08, 9.253, 19.751], [2.261, 5.73, 19.897], [3.38, 0.543, 21.53], [1.441, 1.974, 16.149], [3.378, 7.542, 21.525], [10.029, 2.373, 19.694], [5.778, 9.287, 23.535], [5.776, 5.785, 23.537], [4.102, 9.699, 15.466], [6.195, 5.766, 18.22], [1.966, 9.293, 22.012], [3.719, 0.543, 19.399], [8.629, 4.039, 21.532], [11.027, 5.789, 23.538], [4.769, 2.329, 19.512], [8.584, 5.793, 23.488], [5.134, 0.56, 17.699], [7.22, 2.287, 22.012], [8.957, 0.563, 19.459], [1.97, 2.293, 22.014], [7.453, 5.706, 19.905], [9.958, 5.869, 19.351], [8.631, 0.542, 21.531], [7.556, 0.532, 18.024], [8.588, 2.29, 23.489], [3.555, 4.085, 19.404], [4.629, 7.536, 23.11], [9.879, 7.54, 23.116], [8.891, 4.065, 19.43], [7.216, 5.786, 22.013], [9.882, 4.039, 23.116], [3.335, 5.792, 23.481], [4.634, 0.536, 23.113], [2.248, 9.288, 19.795], [0.924, 2.273, 18.104], [7.217, 9.288, 22.012], [0.85, 7.542, 21.726], [7.533, 4.135, 17.895], [2.238, 2.297, 19.757], [10.051, 3.732, 17.534], [9.605, 8.291, 17.477], [9.883, 0.542, 23.117], [3.422, 7.463, 19.361], [0.852, 0.545, 21.726], [3.38, 4.037, 21.528], [1.964, 5.791, 22.009], [7.377, 7.506, 18.186], [2.45, 0.438, 17.813], [0.85, 4.041, 21.724], [4.816, 7.458, 17.722], [8.674, 7.768, 14.458], [1.34, 9.438, 16.086], [2.525, 0.325, 15.767], [4.936, 4.1, 17.663], [8.847, 5.131, 14.078], [9.438, 2.669, 14.919], [5.736, 0.733, 15.419], [3.631, 3.934, 15.955], [7.514, 9.318, 19.898], [6.666, 8.919, 16.16], [8.3, 7.482, 16.28], [0.757, 5.664, 17.721], [2.002, 4.365, 14.634], [0.808, 2.718, 14.285], [1.608, 0.655, 13.987], [3.058, 5.372, 13.119], [3.944, 1.898, 15.474], [2.272, 4.122, 17.723], [4.964, 7.679, 15.611], [4.165, 5.867, 14.92], [6.846, 2.505, 16.092]]}, "run_times": ["melt and quench of 2 cells with the learned potential PET-MAD, 64 runs (166 atoms): 2,047 to 6,101 s each on 4 vCPUs (AMD EPYC, Intel Xeon).", "r²SCAN relaxation, 128 runs (166 atoms): 127 to 1,337 s each on 16 vCPUs (AMD EPYC, Intel Xeon).", "HSE06 single point, 4 runs (166 atoms): 655 to 1,292 s each on 16 vCPUs (AMD EPYC, Intel Xeon)."]}